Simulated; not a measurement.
{"formula": "AgAs15", "space_group": "P-1", "property": "electric field gradients and quadrupole couplings", "method": {"name": "r²SCAN+rVV10", "program": "dft", "known_error": "In our tests on 74 crystals, 83 quadrupole couplings of various elements lay typically 10% from the measured ones, and within 25% four times in five, though small ones can be far off."}, "notes": ["The gradients are for atoms at rest. Vzz is the tensor's principal value of largest size. A coupling is the size of eQVzz/h, for the isotope's tabulated quadrupole moment Q (Stone, IAEA, INDC(NDS)-0833, 2021). A site's number counts its element's sites in the structure's order."], "caution": "Some of these results are doubtful; see the notes after them.", "values": {"sites": {"Ag": {"Vzz_1e21_V_per_m2": -8.8, "asymmetry": 0.45}, "As1": {"Vzz_1e21_V_per_m2": -17.0, "asymmetry": 0.11, "Vzz_axis": "at 56° to its shortest bond (to As)", "isotope": "75As", "quadrupole_coupling_size_MHz": 128, "highest_NQR_line_MHz": 63.9}, "As2": {"Vzz_1e21_V_per_m2": -17.0, "asymmetry": 0.21, "Vzz_axis": "at 70° to its shortest bond (to As)", "isotope": "75As", "quadrupole_coupling_size_MHz": 128, "highest_NQR_line_MHz": 64.3}, "As3": {"Vzz_1e21_V_per_m2": -16.5, "asymmetry": 0.16, "Vzz_axis": "at 50° to its shortest bond (to As)", "isotope": "75As", "quadrupole_coupling_size_MHz": 124, "highest_NQR_line_MHz": 62.2}, "As4": {"Vzz_1e21_V_per_m2": -16.0, "asymmetry": 0.51, "Vzz_axis": "at 62° to its shortest bond (to As)", "isotope": "75As", "quadrupole_coupling_size_MHz": 120, "highest_NQR_line_MHz": 62.8}, "As5": {"Vzz_1e21_V_per_m2": -15.9, "asymmetry": 0.47, "Vzz_axis": "at 58° to its shortest bond (to As)", "isotope": "75As", "quadrupole_coupling_size_MHz": 119, "highest_NQR_line_MHz": 61.8}, "As6": {"Vzz_1e21_V_per_m2": -15.2, "asymmetry": 0.61, "Vzz_axis": "at 60° to its shortest bond (to As)", "isotope": "75As", "quadrupole_coupling_size_MHz": 115, "highest_NQR_line_MHz": 60.7}, "As7": {"Vzz_1e21_V_per_m2": -16.9, "asymmetry": 0.43, "Vzz_axis": "at 70° to its shortest bond (to As)", "isotope": "75As", "quadrupole_coupling_size_MHz": 127, "highest_NQR_line_MHz": 65.5}, "As8": {"Vzz_1e21_V_per_m2": -16.8, "asymmetry": 0.39, "Vzz_axis": "at 63° to its shortest bond (to As)", "isotope": "75As", "quadrupole_coupling_size_MHz": 127, "highest_NQR_line_MHz": 64.9}, "As9": {"Vzz_1e21_V_per_m2": -17.7, "asymmetry": 0.04, "Vzz_axis": "towards a neighbouring Ag", "isotope": "75As", "quadrupole_coupling_size_MHz": 133, "highest_NQR_line_MHz": 66.5}, "As10": {"Vzz_1e21_V_per_m2": -16.1, "asymmetry": 0.22, "Vzz_axis": "at 72° to its shortest bond (to As)", "isotope": "75As", "quadrupole_coupling_size_MHz": 121, "highest_NQR_line_MHz": 61.2}, "As11": {"Vzz_1e21_V_per_m2": -22.9, "asymmetry": 0.89, "Vzz_axis": "at 89° to its shortest bond (to As)", "isotope": "75As", "quadrupole_coupling_size_MHz": 172, "highest_NQR_line_MHz": 96.7}, "As12": {"Vzz_1e21_V_per_m2": -15.6, "asymmetry": 0.22, "Vzz_axis": "at 58° to its shortest bond (to As)", "isotope": "75As", "quadrupole_coupling_size_MHz": 117, "highest_NQR_line_MHz": 59.0}, "As13": {"Vzz_1e21_V_per_m2": -16.8, "asymmetry": 0.61, "Vzz_axis": "at 61° to its shortest bond (to As)", "isotope": "75As", "quadrupole_coupling_size_MHz": 127, "highest_NQR_line_MHz": 67.2}, "As14": {"Vzz_1e21_V_per_m2": -17.7, "asymmetry": 0.14, "Vzz_axis": "at 47° to its shortest bond (to As)", "isotope": "75As", "quadrupole_coupling_size_MHz": 133, "highest_NQR_line_MHz": 66.7}, "As15": {"Vzz_1e21_V_per_m2": -16.6, "asymmetry": 0.47, "Vzz_axis": "at 72° to its shortest bond (to As)", "isotope": "75As", "quadrupole_coupling_size_MHz": 125, "highest_NQR_line_MHz": 64.6}}}, "structure": {"cell": {"a": 7.294, "b": 9.621, "c": 11.849, "alpha": 100.77, "beta": 100.16, "gamma": 103.02}, "sites": [["Ag", "2i", 0.1924, 0.2875, 0.0147], ["As", "2i", 0.0286, 0.8417, 0.8521], ["As", "2i", 0.0717, 0.4476, 0.7337], ["As", "2i", 0.1133, 0.6505, 0.1314], ["As", "2i", 0.1239, 0.235, 0.359], ["As", "2i", 0.1713, 0.8244, 0.5684], ["As", "2i", 0.1852, 0.0826, 0.6442], ["As", "2i", 0.1758, 0.5001, 0.4099], ["As", "2i", 0.255, 0.6874, 0.8602], ["As", "2i", 0.2657, 0.0859, 0.8553], ["As", "2i", 0.2637, 0.8866, 0.2731], ["As", "2i", 0.388, 0.5484, 0.1298], ["As", "2i", 0.4248, 0.7699, 0.7145], ["As", "2i", 0.4348, 0.997, 0.1397], ["As", "2i", 0.4741, 0.5656, 0.3386], ["As", "2i", 0.4869, 0.1705, 0.5864]], "relaxed_in": "r²SCAN+rVV10", "starting_structure": "a guess, made by putting other elements into another crystal's structure, and relaxing or resizing it with learned potentials"}, "ground_state": {"method": "r²SCAN+rVV10", "program": "dft", "energy_above_hull_meV_per_atom": 24, "magnetic_order": "none"}, "notes_on_the_results": {"notes": ["By Löwdin's projections, As11's p orbital along the axis of Vzz holds 1.49 electrons, and the two across it 1.00 each on average; As14's p orbital along the axis of Vzz holds 1.28 electrons, and the two across it 0.96 each on average; As9's p orbital along the axis of Vzz holds 1.31 electrons, and the two across it 0.98 each on average. These counts move charge from anions to cations, so they compare only between sites with like neighbours, and to about 0.03 electron. In our tests such counts followed large changes of a gradient, but not always those of about 10%.", "Where the asymmetry is near 1, Vzz's sign and axis say little.", "The remaining notes are on the crystal's structure and ground state.", "At its size, the gap in r²SCAN+rVV10 is typically 20 to 40% too narrow, by our tests, and can be under half the real one."]}, "run_times": {"this_property": ["r²SCAN+rVV10 single point with electric field gradients (32 atoms, 60 k-points): 46 s on 16 vCPUs (AMD EPYC).", "r²SCAN+rVV10 single point (32 atoms, 60 k-points): 84 s on 16 vCPUs (AMD EPYC).", "Together these used 35 vCPU-minutes."]}}